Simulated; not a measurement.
{"formula": "Ag2SnCl4", "space_group": "I4_1/amd", "property": "refractive index and optical absorption", "method": {"name": "r²SCAN+rVV10 by independent particles, moved to HSE06's gap, without excitons, local fields, phonons or spin–orbit coupling", "program": "dft", "known_error": "In our tests on 54 crystals with direct gaps over 1.2 eV, it missed the refractive index measured below the gap by 3% on average, while Abbe numbers were about a quarter too high, and absorption near the edge was often only half the measured."}, "notes": ["The onsets share the error of HSE06's gap. In our tests on 80 compounds of Cu or Ag, HSE06 missed the measured gap by 0.35 eV on average, and was usually too narrow.", "Coordinates of k are in the reciprocal axes of the conventional cell.", "The remaining notes are on the crystal's structure and ground state.", "r²SCAN+rVV10 puts Cu's and Ag's filled d levels too high, so such a compound's gap is typically 1 to 2 eV too narrow, and can close."], "caution": "Some of these results are doubtful; see the notes after them.", "structure": {"origin_choice": 2, "cell": {"a": 8.869, "c": 8.459}, "sites": [["Ag", "8c", 0, 0, 0], ["Sn", "4b", 0, 0.25, 0.375], ["Cl", "16h", 0, 0.0612, 0.6945]], "relaxed_in": "r²SCAN+rVV10", "starting_structure": "a calculated one from the Alexandria database"}, "values": {"refractive_index_at_long_wavelengths": 2.17, "electronic_permittivity": 4.72, "refractive_index_at_589_nm": 2.27, "refractive_index_at_589_nm_by_polarisation": {"across c": 2.25, "along c": 2.31}, "birefringence_at_long_wavelengths": 0.038, "birefringence_at_589_nm": 0.062, "abbe_number": 15, "onset_of_direct_absorption_at_1_per_μm_eV": 3.46, "onset_above_band_gap_eV": 0.57, "onset_of_direct_absorption_at_10_per_μm_eV": 3.74, "direct_absorption_at_589_nm_per_μm": 0, "efficiency_of_an_ideal_solar_cell_0.5_μm_thick_by_direct_absorption_percent": 1.2}, "ground_state": {"method": "r²SCAN+rVV10", "program": "dft", "energy_above_hull_meV_per_atom": 43, "magnetic_order": "none"}, "notes_on_the_results": {"notes": ["Every transition is moved up by 0.90 eV, which makes the least direct gap 3.41 eV, as in HSE06. The band gap in HSE06 is 2.89 eV, and without phonons nothing is absorbed between the two.", "The transition across r²SCAN+rVV10's least direct gap, at a point near k = (0, 0, 0.29), is weak: its Kane energy 2|p|²/m is 0.22 eV, as a mean over polarisations (0.33 across c and 0.00 along c). That is summed over the 2 transitions within about 0.03 eV of the lowest. The first transition at that point whose mean Kane energy is 1 eV or more lies 1.78 eV higher.", "The polarisations' onsets lie close together: their spread, from where one reaches 1 per μm to where all do, is 0.03 eV.", "Up to 10 eV, the mean ε₂, smoothed by 0.1 eV, has peaks of 6.4 at 5.3 eV, 4.6 at 6.1 eV, 4.7 at 8.0 eV and 5.0 at 9.3 eV.", "Sunlight (AM1.5G) offers 2.5 mA/cm² above the band gap of 2.89 eV, of which a film 500 nm thick on a mirror, with no reflection at its front, absorbs 0.5 by direct transitions. With only the radiative loss of a perfect absorber with that gap, a film's efficiency would be 1.2%. With so indirect a gap a real film also absorbs with a phonon's help, as silicon does, and could be far more efficient.", "Spin–orbit coupling, which is left out, narrows the least direct gap by 0.05 eV, and may move the onsets by as much."]}, "run_times": {"this_property": ["HSE06 single point with band energies (14 atoms, 3×3×3 k-mesh, bands at 9 k-points): 17 s on 16 vCPUs (AMD EPYC).", "r²SCAN+rVV10 single point with independent-particle optics (14 atoms, 4×4×4 k-mesh, 142 bands, k·p interpolation between the k-points): 46 s on 4 vCPUs (Intel Xeon).", "r²SCAN+rVV10 single point with independent-particle optics (14 atoms, 4×4×4 k-mesh, 1 k-point for the optics, 28 empty bands): 36 s on 4 vCPUs (Intel Xeon).", "Together these used 10 vCPU-minutes."]}}